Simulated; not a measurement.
{"formula": "Li2CdPb", "space_group": "F-43m", "property": "orbital make-up of the electronic states", "method": {"name": "r²SCAN, with Löwdin's projections of the states", "program": "our DFT code", "known_error": "In our tests on 61 crystals, our DFT code and VASP agreed within 0.05 eV on a centre and 1 point on a share nine times in ten, but another choice of orbitals often changes a share by 10 to 60% of itself, and typically moves a centre by 0.1 eV, or by 0.3 for an early metal's d and 0.7 for a metal's p."}, "notes": ["Our DFT code projects the states on free atoms' orbitals, made orthogonal by Löwdin's method, and our own script averages over energy, so counts and shares are approximate.", "A shell's centre is the mean energy of the middle 80% of its filled states, over all its element's atoms, and its marks are the means around their 10% and 90% points. Its count includes its share of the bonds, so a formally empty shell has one too.", "In our tests against measurement (in arXiv:1505.05245 and arXiv:2007.11150), r²SCAN put the d states of Zn and Cd 1.6 to 3.2 eV too high.", "Energies are from the Fermi level, and states are counted down to −17 eV. A shell may have gaps between its marks, so its centre is a mean and needn't be a level. Weight in a distant band can pull a mark far out, and the centre too.", "Densities of states are of both spins, and are converged to about 5%, except beside narrow peaks and in dips. Those at the Fermi level are averaged over about 0.1 eV, so beside a steep edge they take in its tail.", "These states are calculated without spin–orbit coupling, which would split Pb 6p."], "caution": "Some of these results are doubtful; see the notes after them.", "values": {"filled_shells": {"Cd 4d": {"electrons_per_atom": 10.0, "centre_eV": -9.85, "lower_mark_eV": -10.2, "upper_mark_eV": -9.5}, "Pb 6s": {"electrons_per_atom": 1.7, "centre_eV": -9.4, "lower_mark_eV": -10.6, "upper_mark_eV": -4.9}, "Pb 6p": {"electrons_per_atom": 4.1, "centre_eV": -2.86, "lower_mark_eV": -5.3, "upper_mark_eV": -1.1}}, "states_at_the_fermi_level_per_eV_per_atom": 0.11, "mean_states_per_eV_per_atom_in_ranges_from_the_fermi_level": {"−1.5 to 0 eV": 0.16, "−0.3 to 0 eV": 0.068, "0 to 0.3 eV": 0.15, "0 to 1.5 eV": 0.37}, "shares_at_the_fermi_level_percent": {"Pb 6p": 37, "Pb 6s": 8, "Cd 4d": 1, "the rest": 54}, "states_at_the_fermi_level_per_eV_per_atom_of_its_element": {"Cd 4d": 0.005, "Pb 6s": 0.034, "Pb 6p": 0.16}}, "structure": {"cell": {"a": 6.917}, "sites": [["Li", "4a", 0, 0, 0], ["Li", "4c", 0.25, 0.25, 0.25], ["Cd", "4b", 0.5, 0.5, 0.5], ["Pb", "4d", 0.75, 0.75, 0.75]], "relaxed_in": "r²SCAN", "starting_structure": "a calculated one from the Materials Project"}, "ground_state": {"method": "r²SCAN", "program": "our DFT code", "energy_above_hull_meV_per_atom": 11, "magnetic_order": "none"}, "notes_on_the_results": {"notes": ["Within 1.5 eV of the Fermi level the density of states, per eV and atom and averaged over about 0.1 eV, is highest (0.61) at +0.65 eV. It stays above half of that from +0.38 to +1.28 eV. Within 1.5 eV of the Fermi level it is lowest (0.063) at −0.20 eV.", "The rest of the states lies in shells that aren't named, such as most elements' outer s, or in no orbital, as between the atoms. At the Fermi level it is so large that the named shells are a poor description. Most metals' empty p shells aren't projected on, so their neighbours' counts and shares take in part of that weight."]}, "run_times": {"this_property": ["Our DFT code, r²SCAN single point with density of states (4 atoms, 9×9×9 k-mesh, 17×17×17 k-mesh for the density of states): 14 s on 4 vCPUs (AMD EPYC)."]}}